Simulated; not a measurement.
{"title": "The residual resistivity of Al3Sc (L12) with Ni on sites of Al, 12.0 for each 100 of all its sites, which is 16% of its Al sites", "composition, at.%": {"Sc": 25.0, "Al": 63.0, "Ni": 12.0}, "the perfect crystal": "Al3Sc (L12), Pm-3m (221)", "series": ["The residual resistivity of Al3Sc (L12) with Ni on sites of Al", "The residual resistivity of Al3Sc (L12) with defects, about 12 for each 100 of all the crystal's sites", "The residual resistivity of aluminides with Ni on sites of Al, about 12 for each 100 of all the crystal's sites"], "method": "The Kubo–Greenwood formula, summed by our own script on the levels and velocities of plane-wave PAW DFT in VASP 6.6.1, in r²SCAN, PBEsol and LDA, all on structures that PBEsol relaxed at 400 eV on 2×2×2 k-points. Each method has one self-consistent run on each cell, on 8 other inequivalent k-points, at 400 eV, with a Gaussian smearing of 0.1 eV and the PBE PAW datasets Al, Sc_sv and Ni. These cells have no spin, since PBEsol, begun with parallel moments, had kept none over 0.15 μB by the end of its relaxation, though its iterations can lose weak ones. A periodic cell conducts perfectly by itself, so each one's conductivity, as a mean over directions, was summed with an added scattering rate η of 0.1 to 0.5 eV (a Lorentzian's half width), and fitted to 1/(ρ + aη) + cη. The result is the cells' mean ρ, and the extrapolation is our own. The atoms are at rest, so it leaves out phonons, as well as grain boundaries, surfaces, spin–orbit coupling and localisation beyond the cell.", "structures found by": "Three supercells of different shapes each had 52 Sc and 156 Al sites. In each, 25 random Al atoms were replaced by Ni. Each cell was shaken and relaxed on the learned potential PET-MAD, and PBEsol then relaxed its atoms and its cell. The disorder is frozen in, and wasn't annealed. We didn't calculate whether the crystal would hold so much, or would hold it in this form, so a real film may instead have other defects, clusters or a second phase.", "our tests": "We compared about 680 of our results with about 3 defects for each 100 sites, in PBEsol, with the dilute limit by another method and program, which they needn't match exactly. In hosts with ample carriers, about 530 defects with no spin gave a median of 0.99 times that limit, with four fifths between 0.78 and 1.22 times, and all between 0.3 and 2.5. Another 70 weak scatterers, whose limit is under 5 µΩ·cm, gave 0.8 to 2.3 times, and 34 that were run with spin 0.2 to 1.9. In semimetals and other hosts with few carriers, 46 gave 0.1 to 3.3 times. That leaves out the cases that we call unresolved and ten whose guests lay in another place, and no larger amount was compared. The functionals share these errors, so their spread is no bound on them.", "lab check": "This method narrowly passed its lab check on crystals. r²SCAN (or PBEsol, for three with moments) was off by a factor of 1.32 on average, where our limit for passing is 1.35, against the measured residual resistivities of 21 crystals with 2 to 26% of vacancies or solutes. It gave 0.6 to 1.3 times the measured value, but 3.5 times for one nitride whose perfect crystal is unstable. It put in the right order all ten pairs that differ only in amount, and whose measured values differ by over 20%. None had interstitials or exchanged atoms, and none was of NiAl, TiN, Ru, Mo, Rh or Ir.", "results": {"r²SCAN": {"the residual resistivity, in µΩ·cm": 91.4, "the same from each cell alone, µΩ·cm": [97.6, 89.6, 87.1], "the same from η of 0.2 to 0.6 eV, µΩ·cm": 93.7, "the same for the perfect crystal, which should give zero, µΩ·cm": 0.2, "states at the Fermi level, per eV and atom": 0.43, "the perfect crystal's states there": 0.29}, "PBEsol": {"the residual resistivity, in µΩ·cm": 89.3, "the same from each cell alone, µΩ·cm": [95.8, 87.3, 84.8], "the same from η of 0.2 to 0.6 eV, µΩ·cm": 91.5, "the same for the perfect crystal, which should give zero, µΩ·cm": 0.3, "states at the Fermi level, per eV and atom": 0.47, "the perfect crystal's states there": 0.31}, "LDA": {"the residual resistivity, in µΩ·cm": 88.8, "the same from each cell alone, µΩ·cm": [95.7, 86.6, 84.1], "the same from η of 0.2 to 0.6 eV, µΩ·cm": 91.0, "the same for the perfect crystal, which should give zero, µΩ·cm": 0.3, "states at the Fermi level, per eV and atom": 0.47, "the perfect crystal's states there": 0.31}}, "the methods' range, as % of their mean": 3, "the resistivity over the number of defects for each 100 of all the sites, µΩ·cm": {"r²SCAN": 7.6, "PBEsol": 7.4, "LDA": 7.4}, "each element's rough share of the states at the Fermi level within the atoms' spheres, in r²SCAN, %": {"Sc": 45, "Al": 16, "Ni": 39}, "the relaxed cells, in PBEsol": {"density, g/cm³": 3.62, "the perfect crystal's density, g/cm³": 3.09, "swelling over the perfect crystal with as many sites, % by volume (unsure by 0.5 points or more)": -4.5, "the largest principal strain of any cell against the perfect crystal, at equal volumes, % (unsure by up to 2 points)": 0.3, "rms move of the atoms from their sites, Å": 0.13, "shortest and typical distance from an atom of the first element to the nearest of the second, Å": {"Ni–Ni": [2.74, 2.92], "Ni–Sc": [2.58, 2.79], "Ni–Al": [2.51, 2.64], "Sc–Sc": [3.65, 3.96], "Sc–Al": [2.71, 2.79], "Al–Al": [2.67, 2.74]}}, "the first cell": {"vectors, Å": [[-0.001, 8.014, -12.085], [-0.007, 12.015, 8.053], [16.056, -0.008, -0.003]], "atoms, Å": [["Al", 15.95, 9.98, -9.99], ["Al", 1.99, 7.93, -10.02], ["Al", 2.0, 1.93, -0.03], ["Al", 0.07, 6.05, -1.95], ["Al", 2.08, 4.21, -1.91], ["Al", 2.09, 6.06, -3.86], ["Al", 0.13, 6.11, 1.98], ["Al", 1.97, 4.03, 1.96], ["Al", 15.97, 10.02, -6.1], ["Al", 2.08, 8.34, -5.98], ["Al", 2.05, 10.03, -8.07], ["Al", 1.93, 8.28, -2.11], ["Al", 15.96, 9.88, 2.07], ["Al", 1.94, 10.0, 0.04], ["Al", 0.17, 10.1, 6.02], ["Al", 1.98, 15.98, -6.02], ["Al", 1.98, 9.96, 3.96], ["Al", 15.99, 14.02, -6.01], ["Al", 2.06, 11.79, -5.98], ["Al", 1.98, 6.07, 4.01], ["Al", 1.88, 11.84, -2.06], ["Al", 1.93, 14.0, -3.85], ["Al", 0.09, 14.07, 2.01], ["Al", 1.96, 11.99, 2.0], ["Al", 1.93, 14.01, -0.12], ["Al", 0.1, 1.93, -2.01], ["Al", 1.99, 14.02, 4.03], ["Al", 16.03, 18.01, -2.0], ["Al", 1.94, 16.03, -1.99], ["Al", 1.99, 18.09, -4.07], ["Al", 0.45, 5.95, -6.1], ["Al", 4.02, 10.01, -10.06], ["Al", 6.04, 7.96, -10.06], ["Al", 6.03, 2.0, -0.04], ["Al", 5.94, 4.06, -2.03], ["Al", 5.93, 6.03, -4.01], ["Al", 3.73, 6.11, 1.94], ["Al", 6.0, 4.03, 2.01], ["Al", 5.93, 6.02, -0.08], ["Al", 5.97, 8.05, -6.04], ["Al", 5.95, 10.05, -7.92], ["Al", 4.04, 10.09, -2.06], ["Al", 5.94, 7.96, -2.04], ["Al", 6.0, 10.09, -4.07], ["Al", 3.9, 9.91, 1.98], ["Al", 5.95, 7.97, 1.96], ["Al", 5.97, 10.06, -0.12], ["Al", 3.89, 10.06, 6.04], ["Al", 6.08, 15.75, -5.95], ["Al", 5.98, 9.98, 4.05], ["Al", 3.99, 13.99, -5.97], ["Al", 6.03, 12.16, -6.01], ["Al", 6.04, 14.01, -8.05], ["Al", 4.24, 13.91, -2.09], ["Al", 3.87, 14.06, 1.98], ["Al", 5.98, 11.99, 2.0], ["Al", 6.01, 13.94, 0.0], ["Al", 3.88, 1.94, -2.02], ["Al", 6.01, 12.0, 6.03], ["Al", 5.99, 14.02, 4.02], ["Al", 3.93, 17.99, -1.96], ["Al", 6.05, 15.97, -2.1], ["Al", 6.06, 17.95, -4.06], ["Al", 3.6, 5.94, -6.15], ["Al", 6.0, 4.02, -6.06], ["Al", 6.03, 5.98, -8.03], ["Al", 8.02, 10.0, -10.07], ["Al", 10.05, 7.93, -10.04], ["Al", 10.06, 1.97, 0.02], ["Al", 8.03, 6.02, -2.03], ["Al", 10.05, 3.93, -2.1], ["Al", 10.04, 6.07, -4.02], ["Al", 8.05, 6.03, 2.0], ["Al", 10.06, 4.02, 2.03], ["Al", 10.05, 6.02, -0.02], ["Al", 8.1, 9.99, -6.05], ["Al", 10.04, 9.98, -7.98], ["Al", 7.95, 10.13, -2.06], ["Al", 10.03, 8.06, -2.03], ["Al", 10.04, 10.02, -4.14], ["Al", 7.99, 10.0, 2.01], ["Al", 10.09, 8.12, 2.04], ["Al", 10.07, 10.05, 0.05], ["Al", 8.04, 9.91, 6.04], ["Al", 10.07, 9.91, 4.2], ["Al", 9.98, 12.28, -6.0], ["Al", 10.01, 14.19, -7.92], ["Al", 7.79, 13.91, -2.04], ["Al", 10.1, 12.32, -2.11], ["Al", 8.12, 13.98, 2.1], ["Al", 10.09, 11.95, 2.1], ["Al", 10.08, 13.99, 0.0], ["Al", 8.13, 1.98, -2.1], ["Al", 10.07, 12.02, 5.97], ["Al", 8.2, 17.92, -2.0], ["Al", 10.09, 15.79, -2.03], ["Al", 10.08, 17.94, -4.26], ["Al", 8.35, 6.08, -6.15], ["Al", 10.04, 15.92, 2.07], ["Al", 12.13, 10.0, -10.0], ["Al", 14.03, 7.95, -10.04], ["Al", 14.03, 1.95, -0.06], ["Al", 12.09, 6.03, -2.01], ["Al", 14.07, 4.01, -2.01], ["Al", 14.08, 6.03, -4.09], ["Al", 12.09, 6.08, 2.03], ["Al", 14.05, 3.93, 2.09], ["Al", 14.08, 6.07, 0.12], ["Al", 12.04, 10.0, -6.1], ["Al", 14.03, 8.1, -6.11], ["Al", 12.01, 10.06, -2.03], ["Al", 14.13, 8.11, -2.0], ["Al", 14.08, 10.02, -3.96], ["Al", 14.04, 9.94, 0.1], ["Al", 13.99, 16.55, -5.98], ["Al", 11.99, 14.15, -6.06], ["Al", 14.03, 11.95, -6.12], ["Al", 14.06, 6.05, 3.93], ["Al", 14.12, 12.0, -2.01], ["Al", 14.07, 14.02, -3.82], ["Al", 11.99, 13.97, 2.11], ["Al", 13.99, 11.81, 2.07], ["Al", 14.06, 14.02, -0.21], ["Al", 11.99, 1.96, -2.1], ["Al", 13.98, 11.54, 6.09], ["Al", 14.06, 13.97, 4.05], ["Al", 11.97, 17.97, -2.0], ["Al", 14.02, 16.03, -2.05], ["Al", 11.76, 6.08, -6.11], ["Al", 14.07, 16.0, 2.01], ["Al", 14.05, 6.0, -7.98], ["Sc", 16.01, 20.0, -4.01], ["Sc", 0.04, 4.03, -4.0], ["Sc", 16.02, 3.97, 0.01], ["Sc", 0.04, 7.99, -8.02], ["Sc", 0.02, 8.04, -4.08], ["Sc", 0.07, 8.02, 0.01], ["Sc", 15.99, 8.02, 4.08], ["Sc", 0.03, 12.05, -8.05], ["Sc", 16.04, 11.97, -4.05], ["Sc", 16.01, 11.98, 0.03], ["Sc", 0.0, 12.01, 4.02], ["Sc", 16.03, 16.06, -4.04], ["Sc", 0.01, 16.03, -0.01], ["Sc", 4.03, 20.0, -4.01], ["Sc", 3.98, 4.01, -4.05], ["Sc", 4.0, 4.0, 0.02], ["Sc", 4.01, 8.0, -8.05], ["Sc", 3.99, 8.08, -4.05], ["Sc", 3.88, 7.96, -0.11], ["Sc", 4.02, 7.98, 4.08], ["Sc", 3.99, 12.07, -8.08], ["Sc", 4.01, 11.98, -4.04], ["Sc", 3.96, 12.01, 0.0], ["Sc", 3.97, 11.99, 4.0], ["Sc", 3.97, 16.02, -4.02], ["Sc", 4.0, 15.97, -0.05], ["Sc", 8.04, 20.0, -4.05], ["Sc", 8.0, 4.05, -4.05], ["Sc", 8.04, 4.0, -0.02], ["Sc", 8.03, 8.01, -8.07], ["Sc", 8.0, 8.02, -4.04], ["Sc", 8.02, 8.04, -0.02], ["Sc", 7.96, 8.01, 4.01], ["Sc", 8.04, 12.03, -8.07], ["Sc", 8.01, 12.14, -4.08], ["Sc", 8.06, 12.01, 0.03], ["Sc", 8.0, 11.95, 4.03], ["Sc", 8.18, 15.81, -4.14], ["Sc", 8.04, 15.96, 0.01], ["Sc", 12.04, 19.98, -4.03], ["Sc", 12.08, 4.04, -4.04], ["Sc", 12.06, 4.0, 0.0], ["Sc", 12.01, 7.99, -8.06], ["Sc", 12.07, 8.03, -4.03], ["Sc", 12.05, 8.03, 0.0], ["Sc", 12.23, 8.21, 3.94], ["Sc", 12.0, 12.07, -8.04], ["Sc", 12.07, 12.07, -4.06], ["Sc", 12.06, 12.02, -0.01], ["Sc", 12.09, 11.85, 4.05], ["Sc", 12.0, 15.99, -4.05], ["Sc", 12.03, 16.0, 0.03], ["Ni", 1.94, 5.96, 0.04], ["Ni", 16.02, 10.02, -2.01], ["Ni", 2.02, 10.06, -4.01], ["Ni", 1.95, 8.04, 2.04], ["Ni", 0.01, 14.04, -2.0], ["Ni", 1.99, 12.04, 6.06], ["Ni", 2.01, 15.93, 1.99], ["Ni", 2.0, 5.96, -8.17], ["Ni", 4.09, 5.99, -2.06], ["Ni", 4.06, 10.01, -6.03], ["Ni", 6.0, 11.95, -2.06], ["Ni", 6.0, 13.97, -4.04], ["Ni", 10.05, 8.09, -6.05], ["Ni", 10.08, 16.01, -6.11], ["Ni", 8.03, 14.01, -6.13], ["Ni", 10.11, 14.02, -4.07], ["Ni", 10.07, 13.96, 4.04], ["Ni", 10.06, 6.02, -8.14], ["Ni", 14.04, 9.98, -8.06], ["Ni", 11.98, 10.03, 1.98], ["Ni", 14.12, 7.96, 1.98], ["Ni", 11.95, 10.0, 6.04], ["Ni", 14.13, 10.03, 4.01], ["Ni", 12.05, 14.08, -2.0], ["Ni", 13.98, 17.99, -3.88]]}, "run_times": ["relaxations with the learned potential PET-MAD, and not DFT, 4 runs (208 atoms): 25 to 47 s each on 4 vCPUs (AMD EPYC, Intel Xeon).", "PBEsol test for moments, in VASP, 3 runs (208 atoms): 1,873 to 2,663 s each on 32 vCPUs (AMD EPYC, Intel Xeon).", "PBEsol relaxation, in VASP, 4 runs (208 atoms): 578 to 4,378 s each on 32 vCPUs (AMD EPYC).", "r²SCAN single point with optical matrix elements, in VASP, 6 runs (208 atoms): 1,644 to 3,990 s each on 32 vCPUs (AMD EPYC, Intel Xeon).", "PBEsol single point with optical matrix elements, in VASP, 6 runs (208 atoms): 1,026 to 4,091 s each on 32 vCPUs (AMD EPYC, Intel Xeon).", "LDA single point with optical matrix elements, in VASP, 6 runs (208 atoms): 1,323 to 3,066 s each on 32 vCPUs (AMD EPYC, Intel Xeon)."]}